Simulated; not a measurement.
{"formula": "V3CrGa2N2", "space_group": "P3m1", "property": "altermagnetism and spin splitting", "method": {"name": "r²SCAN", "program": "dft", "known_error": "Its classing of a given order agreed with a second analysis for all 137 antiferromagnets in our tests, so it is as sure as the calculated order and structure."}, "notes": ["The remaining notes are on the crystal's structure and ground state.", "r²SCAN can give a metal moments that are too large, or that the real one lacks, and can choose the wrong order."], "caution": "The crystal's structure or ground state is in some doubt; see the notes after the results.", "structure": {"cell": {"a": 2.873, "c": 13.051}, "sites": [["V", "1a", 0, 0, 0], ["V", "1a", 0, 0, 0.3241], ["V", "1b", "1/3", "2/3", 0.4961], ["Cr", "1b", "1/3", "2/3", 0.8191], ["Ga", "1a", 0, 0, 0.6573], ["Ga", "1b", "1/3", "2/3", 0.162], ["N", "1c", "2/3", "1/3", 0.4093], ["N", "1c", "2/3", "1/3", 0.9058]], "relaxed_in": "r²SCAN", "starting_structure": "a calculated one from the Open Quantum Materials Database"}, "values": {"is_altermagnet": false, "largest_spin_moment_within_a_sphere_μB": 2.16}, "ground_state": {"method": "r²SCAN", "program": "dft", "energy_above_hull_meV_per_atom": 47, "magnetic_order": "antiferromagnetic"}, "notes_on_the_results": {"notes": ["In the calculated order, spins are opposed in 2/3 of the Cr–Cr pairs at 2.87 Å and in 2/3 of the V1–V1 pairs at 2.87 Å. An element's sites are numbered as they come in the structure. The real crystal's pattern can be another.", "It isn't an altermagnet, since a translation takes one spin's atoms to the other's, which makes the two spins' bands the same at every k-point. None of the orders that were searched is one.", "The remaining notes are on the crystal's structure and ground state.", "In its magnetic order, a distortion strains the crystal by up to 1.2% and shifts atoms by up to 0.07 Å, which is averaged out in the structure that is given."]}}